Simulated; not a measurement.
{"material": "amorphous SiO₂/largely crystalline HfO₂ with an oxide layer of 50% Tb and 50% Zr", "family": "dipole layers between amorphous silica and largely crystalline hafnia", "design": {"dopant": "Zr", "codopant": "Tb", "share": 50}, "added_cations_1e14_per_cm2": {"Tb": 3.63, "Zr": 3.63}, "method": "Learned potentials made this structure. NEP89 quenched the two films, and PET-MAD relaxed them, and then, with every mass set to 25 u, melted the middle of the stack at 5000 K, held it at 3200 K for 4.5 ps, cooled it to 1400 K in 9 ps and then to 100 K, and relaxed it. r²SCAN in our DFT code at 500 eV (PAW, Γ point, dipole correction) then relaxed it for up to 12 steps, towards 0.12 eV/Å. Atoms tagged 0 stayed where the potentials put them, and those tagged 2 moved as one body. The undoped stacks' and crystalline oxides' values were calculated beforehand in our DFT code, with the same PAW files. A threshold shift is the vacuum step of a blank, which is the same stack with a layer of HfO₂, less this stack's. The learned potential is poor for open 4f shells, so it melted Y in place of Tb, and only the DFT relaxation tells the two apart. There Tb is trivalent, with its 4f electrons held in the core, so their levels are left out of the gap.", "check_against_measurements": "This method missed its check: for six elements, differences between mean shifts were 0.32 V off, where 0.25 was allowed and predicting no change gives 0.44. That supports a large change's direction, and not its size. The other quantities are unchecked. No measured shift was compared for Tb. No measured shift was compared for Zr.", "limits": "There is no silicon channel, gate metal or fixed charge, and the layer was put at the interface by hand. The potentials have no explicit long-range electrostatics. PET-MAD's energies favour large dipoles more than r²SCAN's do, so it probably exaggerates differences between layers. The slab's free faces can set its gap. The melt's height is fixed by an assumed volume for each oxide, which the added thickness mostly repeats.", "note": "This is one small glass. Its step scatters from glass to glass by 0.6 to 1.2 V, depending on the layer, so only the mean of many is a prediction. A state's shares are as our DFT code divides it among the atoms, and another division would give other shares.", "caution": "Some of these results are doubtful; see the notes after them.", "zero_of_the_shifts": "The blank only adds HfO₂ to HfO₂, which should shift nothing, yet its vacuum step lies 0.26 ± 0.05 V from that of the stack with no layer, for an unknown cause. So the zero of these shifts is unsure by about that much, and those from the blank were mostly more negative than the measured ones.", "threshold_shift_of_all_cells_V": {"mean": -0.348, "standard_error": 0.06, "cells": 125, "mean_from_the_stack_with_no_layer": -0.085}, "r2SCAN": {"vacuum_step_hafnia_less_silica_eV": -2.886, "slab_gap_eV": 3.355, "highest_filled_state_shares": {"O": 0.95, "Si": 0.03, "Hf": 0.01, "Zr": 0.0, "Tb": 0.0}, "lowest_empty_state_shares": {"O": 0.32, "Si": 0.01, "Hf": 0.1, "Zr": 0.56, "Tb": 0.01}, "threshold_shift_V": 0.5, "largest_force_left_eV_per_angstrom": 2.74, "dopants": {"Tb": {"effective_coordination_number": 5.34, "oxygen_bond_angstrom": 2.286, "share_of_its_oxygens_on_Si": 0.38, "share_of_its_oxygens_on_Hf": 0.76}, "Zr": {"effective_coordination_number": 5.72, "oxygen_bond_angstrom": 2.127, "share_of_its_oxygens_on_Si": 0.43, "share_of_its_oxygens_on_Hf": 0.7}}, "Si_O_Si_bridges": 40, "oxygens_on_one_Si": 16, "O_O_bonds": 0}, "structure_from_the_learned_potentials": {"cell_angstrom": [10.5, 10.5, 29.0], "elements": "O Si Si Si O O O Si O O O Si Si O Si O Si Si Si O Si O O Si O O O Si Si O O O O O Si O O Si O O Si O O O O Si O O Si O O O O Si O Si O O O Si Si O O Si O O O O O O O O Hf O O Hf O O O O Hf O O Hf Hf O Hf O O O Hf O Hf O O O O O Hf O Hf O O O Hf O O Hf O O Hf Hf O O Hf O O O O Hf Hf O O O O Hf O Hf O O Hf O O O Hf O O O Hf O Hf O O Hf O O O Zr O O Zr O O O O Zr Tb O O Tb Tb Tb O O O Zr", "tags": "1110001111100100011011100101100111000101100000110010101100000111001000012121221112122112221111122121211122121111212222112211112222121122222211211111111111111111111111", "positions_angstrom": [[3.273, 4.556, 12.312], [4.545, 4.253, 11.412], [6.387, 7.391, 9.08], [1.159, 3.825, 5.903], [6.919, 7.622, 5.919], [6.469, 1.469, 6.14], [10.247, 4.103, 9.816], [4.427, 6.742, 16.32], [2.058, 8.133, 12.761], [9.156, 9.099, 13.313], [1.658, 9.466, 10.289], [8.874, 3.632, 6.228], [10.361, 4.846, 8.404], [6.345, 0.906, 13.015], [3.841, 4.795, 5.707], [1.033, 4.197, 7.49], [7.846, 0.888, 6.818], [7.347, 0.57, 10.007], [4.568, 9.735, 9.958], [4.77, 3.497, 5.308], [9.807, 4.246, 11.378], [10.408, 0.875, 10.318], [0.461, 6.956, 14.634], [8.081, 8.376, 6.803], [1.217, 0.791, 8.14], [8.197, 10.025, 10.899], [1.856, 8.238, 7.321], [6.781, 2.341, 12.401], [0.668, 10.36, 9.358], [8.982, 2.022, 6.522], [10.392, 9.069, 8.772], [5.384, 2.964, 11.916], [5.319, 8.286, 9.903], [8.216, 4.642, 11.464], [2.26, 1.358, 7.037], [3.602, 4.779, 7.306], [3.718, 9.927, 8.53], [2.184, 9.466, 11.808], [2.317, 4.683, 5.114], [7.645, 1.899, 11.018], [7.801, 8.201, 13.575], [7.567, 8.204, 8.362], [1.594, 2.268, 5.888], [10.159, 4.002, 5.277], [4.715, 6.122, 5.385], [6.066, 3.047, 6.191], [5.62, 5.468, 11.651], [5.731, 0.36, 9.974], [0.318, 7.854, 7.796], [0.245, 6.421, 8.57], [10.119, 2.203, 16.342], [8.157, 9.908, 6.261], [4.313, 0.091, 14.576], [4.162, 3.597, 8.248], [0.131, 5.397, 12.093], [7.171, 5.862, 11.465], [7.372, 3.883, 5.667], [3.384, 2.216, 7.849], [7.768, 0.681, 8.403], [3.17, 9.232, 7.154], [5.41, 7.195, 6.395], [4.148, 4.002, 9.815], [7.25, 6.401, 9.962], [5.922, 0.037, 14.285], [5.585, 6.609, 7.91], [2.811, 0.039, 6.261], [3.755, 9.83, 11.394], [9.612, 7.793, 6.675], [8.996, 4.578, 7.551], [4.389, 8.449, 6.463], [5.712, 3.369, 7.763], [4.764, 8.375, 16.426], [4.236, 10.49, 23.457], [8.709, 4.525, 15.489], [5.708, 10.491, 22.072], [3.113, 10.471, 19.769], [2.943, 8.748, 23.829], [8.228, 6.99, 21.878], [4.334, 8.665, 19.661], [7.108, 8.726, 20.205], [0.789, 1.858, 17.86], [8.231, 3.49, 21.879], [9.817, 0.467, 18.451], [4.236, 3.491, 23.46], [6.82, 5.244, 22.363], [1.893, 8.784, 20.234], [0.372, 5.189, 18.644], [5.703, 6.992, 22.07], [0.137, 1.74, 23.88], [0.136, 8.742, 23.882], [9.64, 3.143, 14.322], [9.25, 6.198, 17.834], [8.353, 3.613, 19.82], [7.373, 1.704, 20.181], [1.739, 5.207, 20.196], [2.982, 10.492, 21.871], [5.384, 8.74, 23.885], [1.368, 7.022, 18.312], [9.488, 3.49, 23.46], [6.917, 7.128, 18.18], [1.569, 5.245, 22.358], [1.869, 1.77, 20.029], [6.454, 9.056, 13.849], [4.477, 0.147, 17.984], [1.573, 1.743, 22.356], [0.452, 6.994, 22.067], [1.879, 9.094, 15.956], [6.823, 1.741, 22.365], [4.475, 1.701, 20.082], [10.041, 3.24, 18.877], [3.32, 10.377, 16.229], [8.344, 6.961, 19.696], [5.708, 3.492, 22.073], [7.074, 5.252, 20.197], [1.572, 8.743, 22.355], [0.457, 10.492, 22.066], [0.134, 5.242, 23.882], [5.381, 5.242, 23.886], [9.574, 5.366, 20.176], [3.163, 3.478, 19.722], [9.486, 6.992, 23.459], [8.234, 10.485, 21.879], [4.191, 5.205, 20.047], [7.087, 3.37, 18.254], [4.454, 3.269, 18.067], [8.431, 10.3, 19.766], [2.98, 3.493, 21.875], [9.491, 10.489, 23.459], [8.194, 5.244, 23.833], [8.197, 1.743, 23.834], [0.532, 8.881, 17.862], [2.94, 5.247, 23.829], [8.061, 7.507, 15.029], [2.418, 1.665, 16.398], [6.821, 8.741, 22.363], [2.976, 7.001, 21.873], [0.455, 3.494, 22.067], [2.944, 1.744, 23.828], [4.233, 6.993, 23.458], [5.384, 1.741, 23.885], [2.971, 6.967, 19.705], [9.574, 8.576, 19.378], [8.194, 8.741, 23.836], [7.932, 6.066, 16.236], [3.347, 5.973, 15.423], [7.062, 10.448, 18.269], [4.03, 6.58, 17.935], [5.746, 8.812, 18.271], [1.842, 10.413, 18.164], [7.677, 3.06, 13.516], [5.801, 1.752, 18.595], [9.457, 1.102, 14.154], [1.837, 3.814, 17.954], [5.829, 5.827, 16.252], [6.614, 0.54, 15.673], [0.537, 8.754, 14.318], [5.665, 5.128, 18.48], [1.072, 3.981, 14.604], [1.078, 10.365, 12.677], [8.715, 0.496, 16.113], [1.807, 5.854, 13.229], [2.707, 3.793, 15.816], [7.56, 7.032, 12.508], [9.877, 9.178, 16.317], [10.019, 2.848, 12.246], [9.55, 0.584, 12.071]]}, "structure_after_r2SCAN": {"cell_angstrom": [10.5, 10.5, 29.0], "elements": "O Si Si Si O O O Si O O O Si Si O Si O Si Si Si O Si O O Si O O O Si Si O O O O O Si O O Si O O Si O O O O Si O O Si O O O O Si O Si O O O Si Si O O Si O O O O O O O O Hf O O Hf O O O O Hf O O Hf Hf O Hf O O O Hf O Hf O O O O O Hf O Hf O O O Hf O O Hf O O Hf Hf O O Hf O O O O Hf Hf O O O O Hf O Hf O O Hf O O O Hf O O O Hf O Hf O O Hf O O O Zr O O Zr O O O O Zr Tb O O Tb Tb Tb O O O Zr", "tags": "1110001111100100011011100101100111000101100000110010101100000111001000012121221112122112221111122121211122121111212222112211112222121122222211211111111111111111111111", "positions_angstrom": [[3.316, 4.162, 12.421], [4.575, 4.126, 11.4], [6.388, 7.4, 9.082], [1.159, 3.825, 5.903], [6.919, 7.622, 5.919], [6.469, 1.469, 6.14], [10.23, 4.03, 9.768], [5.002, 6.36, 15.515], [1.993, 7.855, 12.61], [9.204, 8.914, 12.842], [1.678, 9.381, 10.252], [8.874, 3.632, 6.228], [10.361, 4.846, 8.404], [6.609, 0.912, 12.832], [3.841, 4.795, 5.707], [1.033, 4.197, 7.49], [7.846, 0.888, 6.818], [7.266, 0.573, 9.936], [4.549, 9.73, 9.943], [4.77, 3.497, 5.308], [9.752, 4.147, 11.3], [10.471, 0.817, 10.319], [-0.196, 6.676, 14.416], [8.081, 8.376, 6.803], [1.217, 0.791, 8.14], [8.061, 9.943, 10.756], [1.856, 8.238, 7.321], [6.968, 2.384, 12.303], [0.717, 10.326, 9.332], [8.982, 2.022, 6.522], [10.392, 9.069, 8.772], [5.501, 2.906, 11.88], [5.319, 8.31, 9.871], [8.147, 4.547, 11.35], [2.26, 1.358, 7.037], [3.602, 4.779, 7.306], [3.718, 9.927, 8.53], [2.202, 9.282, 11.764], [2.317, 4.683, 5.114], [7.751, 1.885, 10.892], [7.788, 8.223, 13.356], [7.567, 8.204, 8.362], [1.594, 2.268, 5.888], [10.159, 4.002, 5.277], [4.715, 6.122, 5.385], [6.066, 3.047, 6.191], [5.55, 5.405, 11.698], [5.652, 0.422, 9.975], [0.318, 7.854, 7.796], [0.245, 6.421, 8.57], [10.33, 1.752, 15.834], [8.157, 9.908, 6.261], [4.338, 0.03, 13.994], [4.162, 3.597, 8.248], [0.076, 5.348, 11.946], [7.13, 5.778, 11.537], [7.372, 3.883, 5.667], [3.384, 2.216, 7.849], [7.768, 0.681, 8.403], [3.17, 9.232, 7.154], [5.41, 7.195, 6.395], [4.123, 3.969, 9.839], [7.215, 6.545, 10.145], [5.962, -0.026, 13.939], [5.585, 6.609, 7.91], [2.811, 0.039, 6.261], [3.754, 9.708, 11.395], [9.612, 7.793, 6.675], [8.996, 4.578, 7.551], [4.389, 8.449, 6.463], [5.712, 3.369, 7.763], [5.016, 8.039, 15.589], [4.661, 9.966, 22.73], [9.118, 4.375, 15.45], [6.133, 9.968, 21.346], [3.488, 9.973, 19.064], [3.368, 8.224, 23.103], [8.653, 6.466, 21.151], [4.761, 8.155, 19.046], [7.488, 8.141, 19.529], [1.139, 1.417, 17.238], [8.656, 2.967, 21.152], [9.993, 0.35, 18.037], [4.661, 2.967, 22.733], [7.245, 4.72, 21.637], [2.277, 8.24, 19.462], [0.914, 4.722, 17.989], [6.128, 6.468, 21.343], [0.562, 1.216, 23.154], [0.561, 8.218, 23.156], [9.736, 2.895, 14.213], [10.185, 6.401, 17.189], [8.752, 3.058, 19.075], [7.64, 1.199, 19.495], [2.225, 4.732, 19.538], [3.408, 9.968, 21.145], [5.809, 8.216, 23.159], [2.179, 6.44, 17.578], [9.913, 2.967, 22.734], [7.618, 6.666, 17.389], [1.994, 4.721, 21.632], [2.289, 1.242, 19.373], [6.425, 9.042, 13.295], [4.737, -0.503, 17.298], [1.998, 1.219, 21.63], [0.877, 6.47, 21.341], [2.167, 8.413, 15.388], [7.248, 1.217, 21.639], [4.865, 1.171, 19.23], [10.488, 2.889, 18.184], [3.474, 9.86, 15.632], [8.856, 6.552, 19.022], [6.133, 2.968, 21.346], [7.515, 4.715, 19.365], [1.997, 8.22, 21.629], [0.882, 9.969, 21.34], [0.559, 4.718, 23.156], [5.806, 4.718, 23.159], [9.981, 4.895, 19.387], [3.664, 2.931, 18.928], [9.911, 6.468, 22.733], [8.659, 9.961, 21.153], [4.725, 4.665, 19.093], [7.597, 2.675, 17.446], [4.942, 2.737, 17.198], [8.744, 9.852, 19.113], [3.406, 2.97, 21.149], [9.916, 9.965, 22.732], [8.619, 4.72, 23.107], [8.622, 1.22, 23.108], [1.021, 8.138, 17.439], [3.366, 4.723, 23.102], [8.067, 8.205, 14.979], [2.606, 1.191, 15.7], [7.246, 8.218, 21.636], [3.401, 6.477, 21.147], [0.88, 2.97, 21.341], [3.369, 1.22, 23.102], [4.658, 6.469, 22.731], [5.809, 1.217, 23.159], [3.614, 6.402, 19.005], [10.068, 8.245, 18.953], [8.619, 8.217, 23.109], [8.808, 6.336, 15.623], [3.858, 5.404, 14.897], [7.411, 9.843, 17.579], [4.885, 6.344, 17.241], [6.037, 8.187, 17.536], [2.094, 9.903, 17.513], [7.752, 3.125, 13.48], [6.172, 1.165, 17.678], [9.21, 0.872, 13.877], [2.303, 3.243, 17.438], [6.525, 5.718, 15.388], [6.501, 0.44, 15.425], [0.464, 8.55, 14.082], [6.287, 4.534, 17.446], [1.263, 3.733, 14.392], [1.154, 10.152, 12.713], [8.737, 0.109, 15.885], [1.639, 5.639, 13.254], [3.318, 3.106, 14.534], [7.597, 6.715, 12.796], [10.306, 9.041, 16.023], [10.041, 2.782, 12.164], [9.446, 0.405, 11.91]]}, "notes_on_the_results": {"known_limit": "Where our DFT code holds a lanthanide's 4f shell in the core, it uses pslibrary's PAW files with an added f projector. That projector was set by agreement with VASP, so a repeat in VASP isn't wholly independent. "}, "run_times": ["melt and quench of 2 cells with the learned potential PET-MAD, 64 runs (166 atoms): 2,493 to 5,575 s each on 4 vCPUs (AMD EPYC, Intel Xeon).", "r²SCAN relaxation in our DFT code, 127 runs (166 atoms): 112 to 939 s each on 16 vCPUs (AMD EPYC, Intel Xeon).", "HSE06 single point in our DFT code, 4 runs (166 atoms): 434 to 899 s each on 16 vCPUs (AMD EPYC, Intel Xeon)."]}